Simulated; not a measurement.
{"title": "Selective deposition: the packing of a layer of ethanedithiol [1,2-ethanedithiol] on bare Mo(110)", "series": [{"series": "Selective deposition: a layer of ethanedithiol [1,2-ethanedithiol] on each surface", "what_changes": "the surface"}, {"series": "Selective deposition: a layer of each inhibitor on bare Mo(110)", "what_changes": "the inhibitor"}], "layer": "a layer of C₂H₄ and S from ethanedithiol, held by C–Mo bonds", "equation": "ethanedithiol → C₂H₄* + 2 S* + H₂", "notation": "A star marks what is bound to the surface. The bonds to the face that are named or listed are only those of each molecule's largest fragment.", "method": {"slab": "The slab was cut from the bulk crystal, with 4 atomic layers. The lowest 2 are held at the bulk's places. Its pattern was then repeated in a wider cell. For this record DFT relaxed all but the 44 held atoms of the slab's 88 (Mo₈₈), in a periodic cell of 12.96 by 13.34 Å at 117° (1.54 nm²) that is 22.5 Å high.", "dft": "Plane-wave PAW DFT, with a cutoff of 510 eV (around which the plane waves fade out), a 2×2 mesh of k-points shifted from Γ by 0.5 and 0.5 of a step, Gaussian smearing of 0.2 eV and a dipole correction. Each gas is one molecule in a box, at the same cutoff. Structures were converged on r²SCAN+rVV10's own forces, nearly always to 0.04 eV/Å, and to 0.1 unless a doubt says otherwise, by our optimiser, in which a learned potential only chooses the next point. Each energy is then a single point with a search for lower electronic states, magnetic ones included. The values in optB88-vdW, rev-vdW-DF2 and RPBE are such single points on r²SCAN+rVV10's structures, and not those methods' own minima or saddles. RPBE has no dispersion term, so can put a state that dispersion binds, as it does a large adsorbed molecule, far too high.", "form": "Its form is the product of a first reaction on the clean face: a reaction in which its S–C bond parts, in whose relaxed product other bonds changed too (C–S parted and S–H parted). Our rule on r²SCAN+rVV10's rates picked it as the likeliest to last, of the forms that were calculated. The hydrogen that it leaves on the face is taken to go as H₂, with no barrier calculated. The fragment may well go on to lose more, which this layer leaves out.", "search": "Molecules were added one at a time, from 405 starts in all, which the potential PET-MAD (PET-MAD-S 1.6, learned from r²SCAN without spin), with D3(BJ) added, relaxed and ranked. The molecules could change their sites, and evenly spaced starts were tried too. The best were also annealed from 450 K with a second learned potential. At each listed coverage DFT took a few steps from the best few of each search, and relaxed the lowest. A lower packing may exist."}, "known_errors": ["This method's transition states missed our check against measurements: r²SCAN+rVV10 put 18 of 19, mostly of small molecules on silicon and metals, lower against the gas than experiments do, and was off by 0.38 eV on average (76% of their mean size, or 3.7 decades in a rate at 250 °C), and rev-vdW-DF2 by 0.30 eV (59%). A second check judged r²SCAN+rVV10's mean errors by pass marks that we fixed beforehand. Its measurements are mostly of small molecules, and its desorptions mostly of weakly bound ones, near 200 K. The 55 free-energy barriers to desorption from metals were 22% off, mostly too high, which passes, but is no better than guessing one value for all (rev-vdW-DF2 was 30% off, mostly too low, and misses). Without Au and Ag r²SCAN+rVV10's error is 32%, which would miss. The 31 on bare oxides and graphite were 18% off, which passes (rev-vdW-DF2 was 29% off, and misses). The 20 prefactors of desorption were 1.5 decades off, mostly too high, which only just passes, but is no better than guessing one value for all. The 16 free-energy barriers to a first reaction on metals were 26% off, mostly too low, which misses (rev-vdW-DF2 was 26% off, mostly too low, and misses). The 14 free-energy barriers to a layer's decomposition on metals were 51% off, mostly too high, which misses, and is no better than guessing one value for all (rev-vdW-DF2 was 50% off, and misses). The worst was four times too high, in a perfect layer that left its fragments no free site, and 3 more layers gave no value. The 10 chances that a precursor reacts at a collision were 4.2 decades off, too high in 8, which misses, and is no better than guessing one value for all (rev-vdW-DF2 was 4.0 decades off, too high in 8, and misses). About half of those references are our estimates from the dose that saturates a face, whereas the calculation is for its best site. The 12 chances that H₂ or CH₄ reacts at a collision with a metal were 1.6 decades off, too high in 12, which passes (rev-vdW-DF2 was 1.0 decades off, too high in 10, and passes). The 43 full layers' densities were 27% off, which misses. On metals the outcome was right for 42 of 43 molecules that react on heating, and 18 of 27 that leave whole, which misses. Another 5 of its slowest cases hadn't ended. No rate was checked for a precursor of Mo, Ru or Hf, on a native oxide, or for any precursor on a layer.", "Of 30 random early layers that were searched again, twice as hard and from another seed, 28 (nine on conductors) were compared in r²SCAN+rVV10, as the other two had since been given another form. The full layer's count changed in 10 (36%), by one molecule in seven and by two in three, so its density is rough. At the same coverage the mean energy of adding moved by 0.05 eV on average (4% of its mean size), either way. The first molecule's moved by over 0.1 eV in five, and by 0.69 eV (32%) at most.", "Every molecule takes one form, that of the first on the clean face, and counts only if it lies about as close to the face as that. Later reactions, such as further bonds to the face or cross-links, are left out, as are the barriers to adding each molecule. The cell holds a whole number of molecules, so the density comes in steps of 0.65 per nm². A real layer has disorder and gaps that so small a cell can't show.", "Energies are electronic ones, extrapolated to no smearing, with no zero-point, thermal or entropy terms and no spin–orbit coupling. They hold for this slab and coverage, and the slab's size wasn't varied for this case.", "These are calculated steps on ideal slabs, and no forecast of whether or where a film grows, even where the methods agree. A rule that we built on such steps called 22 of 50 published cases of selective deposition rightly (44%), where always saying “no selectivity” gets 25."], "doubts": ["Some of these results are doubtful; see the notes after them."], "coverages": {"about": "An energy of adding is the equation's, for each molecule that was added since the row before, and is negative where that is favourable. Heights are those of each molecule's top atom above the clean face's four highest heavy atoms. The hidden share and the widest opening (a circle's diameter) are of the molecules' van der Waals spheres, seen from straight above. The spacing is the mean distance to the nearest molecule's foot. Charges are Bader's, for each molecule's largest fragment. All but the energies are r²SCAN+rVV10's.", "in_order": [{"molecules": 0, "per_nm2": 0.0, "dipole_e_Å": 0.1, "work_function_eV": 4.76}, {"molecules": 1, "per_nm2": 0.7, "energy_of_adding_eV": {"r²SCAN+rVV10": -8.23, "rev-vdW-DF2": -7.67, "optB88-vdW": -7.5, "RPBE": -6.19}, "bonds_to_the_face": {"C–Mo": {"for_each_molecule": 5.0, "mean_Å": 2.38}}, "heights_Å": [2.7], "spacing_Å": 13.0, "hidden_share": 0.26, "widest_opening_Å": 8.8, "charge_e": -0.84, "dipole_e_Å": 0.28, "work_function_eV": 4.53}, {"molecules": 2, "per_nm2": 1.3, "bonds_to_the_face": {"C–Mo": {"for_each_molecule": 4.5, "mean_Å": 2.37}}, "heights_Å": [2.7, 2.7], "spacing_Å": 5.2, "hidden_share": 0.52, "widest_opening_Å": 4.2, "charge_e": -0.73, "dipole_e_Å": 0.31, "work_function_eV": 4.49}, {"molecules": 3, "per_nm2": 2.0, "is": "the full layer", "bonds_to_the_face": {"C–Mo": {"for_each_molecule": 4.3, "mean_Å": 2.37}}, "heights_Å": [2.7, 2.7, 2.7], "spacing_Å": 4.3, "hidden_share": 0.75, "widest_opening_Å": 2.4, "charge_e": -0.69, "dipole_e_Å": 0.31, "work_function_eV": 4.48}, {"molecules": 4, "per_nm2": 2.6, "is": "one more than the full layer", "bonds_to_the_face": {"C–Mo": {"for_each_molecule": 4.0, "mean_Å": 2.37}}, "heights_Å": [2.7, 2.7, 2.8, 2.8], "spacing_Å": 4.9, "hidden_share": 0.95, "widest_opening_Å": 1.3, "charge_e": -0.59, "dipole_e_Å": 0.35, "work_function_eV": 4.43}]}, "full_layer": {"criterion": "By our own criterion the layer is full once further molecules would each gain over 2.0 eV less than the first, on average. That is, roughly and within bounds of our own, how much more weakly a molecule could bind and still be taken up and stay at 200 °C.", "molecules": 3, "per_nm2": 2.0, "count_by_each_method_among_the_listed_coverages": {"r²SCAN+rVV10": 3, "rev-vdW-DF2": 3, "optB88-vdW": 3, "RPBE": 3}}, "values": [{"quantity": "the energy of adding the first molecule", "eV": {"r²SCAN+rVV10": -8.23, "rev-vdW-DF2": -7.67, "optB88-vdW": -7.5, "RPBE": -6.19}, "agreement": "The slab's 3 methods with dispersion agree on the sign, and span 0.73 eV, or 9% of r²SCAN+rVV10's value. RPBE, without dispersion, has the same sign as r²SCAN+rVV10."}, {"quantity": "the mean energy of adding a molecule, up to the full layer", "eV": {"r²SCAN+rVV10": -7.62, "rev-vdW-DF2": -7.13, "optB88-vdW": -6.99, "RPBE": -5.52}, "agreement": "The slab's 3 methods with dispersion agree on the sign, and span 0.63 eV, or 8% of r²SCAN+rVV10's value. RPBE, without dispersion, has the same sign as r²SCAN+rVV10."}], "notes": ["On a 3×3 mesh of k-points, r²SCAN+rVV10 moves the first molecule's energy by +0.01 eV (0%).", "On a 3×3 mesh of k-points, r²SCAN+rVV10 moves the full layer's mean energy by +0.01 eV (0%)."], "structure": {"about": "The full layer as r²SCAN+rVV10 relaxed it, in Å, without the hydrogens on carbon. The vacuum lies along +z.", "cell_in_the_plane": [[12.96, 0.0], [-6.1, 11.86]], "molecules": ["C 1.09 -1.32 14.48; C 1.47 0.12 14.52; S 9.42 3.25 14.33; S 1.36 3.83 14.41", "C -1.69 6.26 14.67; C -2.83 7.17 14.65; S -0.03 9.13 14.32; S 4.57 4.85 14.31", "C 5.13 8.85 14.62; C 6.27 7.91 14.65; S 11.36 0.53 14.41; S 6.90 0.55 14.40"], "atoms_of_the_face_that_they_are_bonded_to": "Mo 6.11 6.47 12.67; Mo 4.14 11.28 12.61; Mo 3.82 8.61 12.63; Mo 3.41 6.05 12.57; Mo 8.04 1.72 12.66; Mo 1.51 10.77 12.76; Mo 1.21 8.03 12.60; Mo 0.82 5.41 12.66; Mo 5.77 3.76 12.56; Mo 5.34 1.11 12.67; Mo -1.25 10.26 12.59; Mo -1.55 7.51 12.81; Mo -1.93 4.83 12.66; Mo 3.11 3.26 12.76; Mo 2.76 0.63 12.62; Mo -3.80 9.73 12.54; Mo 8.81 7.00 12.60; Mo 8.37 4.35 12.54; Mo 0.35 2.68 12.61; Mo 0.11 -0.04 12.77; Mo 6.45 9.12 12.78; Mo 10.76 2.08 12.67"}, "notes_on_the_results": {"doubts": ["A lone molecule's first product reacted further as DFT relaxed it, and the layer is of what it became. In a crowded layer that might not happen."]}, "run_times": ["search for a layer's packing with the learned potential PET-MAD and D3(BJ), 5 runs (96 to 128 atoms): 138 to 264 s each on 32 vCPUs (AMD EPYC).", "r²SCAN+rVV10 relaxation, with the learned potential PET-MAD choosing the steps, 3 runs (88 to 104 atoms): 86 to 337 s each on 16 vCPUs (AMD EPYC, Intel Xeon).", "r²SCAN+rVV10 single point, with a search for lower electronic states, 10 runs (88 to 120 atoms): 763 to 2,499 s each on 16 vCPUs (AMD EPYC, Intel Xeon).", "anneals by molecular dynamics, and relaxations with a learned potential, and not DFT, 4 runs (96 to 120 atoms): 45 to 96 s each on one shared H100.", "r²SCAN+rVV10 start of a relaxation, with the learned potential PET-MAD choosing the steps, 20 runs (96 to 120 atoms): 121 to 447 s each on 16 vCPUs (AMD EPYC, Intel Xeon).", "r²SCAN+rVV10 relaxation of a molecule in the DFT code, with the learned potential PET-MAD choosing the steps, 2 runs (2 to 10 atoms): 13 to 46 s each on 8 vCPUs (AMD EPYC, Intel Xeon).", "r²SCAN+rVV10 single point of a molecule in the DFT code, with a search for lower electronic states, 2 runs (2 to 10 atoms): 14 to 30 s each on 8 vCPUs (AMD EPYC, Intel Xeon).", "search for a layer's weakest molecule with the learned potential PET-MAD and D3(BJ) (112 atoms): 14 s on 16 vCPUs (AMD EPYC 9755).", "rev-vdW-DF2 single point, with a search for lower electronic states, 5 runs (88 to 120 atoms): 397 to 715 s each on 16 vCPUs (AMD EPYC, Intel Xeon).", "optB88-vdW single point, with a search for lower electronic states, 5 runs (88 to 120 atoms): 394 to 708 s each on 16 vCPUs (AMD EPYC, Intel Xeon).", "RPBE single point, with a search for lower electronic states, 5 runs (88 to 120 atoms): 436 to 941 s each on 16 vCPUs (AMD EPYC, Intel Xeon).", "rev-vdW-DF2 single point of a molecule in the DFT code, with a search for lower electronic states, 2 runs (2 to 10 atoms): 14 to 63 s each on 8 vCPUs (AMD EPYC, Intel Xeon).", "optB88-vdW single point of a molecule in the DFT code, with a search for lower electronic states, 2 runs (2 to 10 atoms): 14 to 63 s each on 8 vCPUs (AMD EPYC, Intel Xeon).", "RPBE single point of a molecule in the DFT code, with a search for lower electronic states, 2 runs (2 to 10 atoms): 7 to 31 s each on 8 vCPUs (AMD EPYC, Intel Xeon)."]}